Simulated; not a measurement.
{"formula": "MgNiRuGe", "space_group": "F-43m", "property": "band gap", "method": {"name": "HSE06, without phonons or spin–orbit coupling", "program": "dft", "known_error": "In our tests HSE06 closed several narrow gaps, of up to 0.3 eV, and an optical one of 0.75 eV. A zero can also be false where the real crystal has a lower symmetry."}, "values": {"band_gap_eV": 0.0}, "structure": {"cell": {"a": 5.946}, "sites": [["Mg", "4a", 0, 0, 0], ["Ni", "4c", 0.25, 0.25, 0.25], ["Ru", "4d", 0.75, 0.75, 0.75], ["Ge", "4b", 0.5, 0.5, 0.5]], "relaxed_in": "r²SCAN", "starting_structure": "a calculated one from the Open Quantum Materials Database"}, "ground_state": {"method": "r²SCAN", "program": "dft", "energy_above_hull_meV_per_atom": 110, "band_gap_eV": 0.0, "magnetic_order": "none"}, "run_times": {"this_property": ["HSE06 single point with band energies (4 atoms, 7×7×7 k-mesh, bands at 6 k-points): 13 s on 16 vCPUs (AMD EPYC)."]}}